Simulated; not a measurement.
{"formula": "Y2Fe7B3", "space_group": "P6/mmm", "property": "electric field gradients and quadrupole couplings", "method": {"name": "r²SCAN", "program": "dft", "known_error": "In our tests on 74 crystals, none a known magnet or with a U, 83 quadrupole couplings lay typically 10% from the measured ones, but small ones can be far off, and in four salts with nearly degenerate d orbitals Fe's Mössbauer splittings were mostly 1.6 to 3 times too large."}, "notes": ["The gradients are for atoms at rest. Vzz is the tensor's principal value of largest size. A coupling is the size of eQVzz/h, for the isotope's tabulated quadrupole moment Q (Stone, IAEA, INDC(NDS)-0833, 2021). A site's number counts its element's sites in the structure's order.", "The gradients are those of the magnetic state, whose order, uneven filling of the orbitals or slight distortion can give a site a gradient or an asymmetry that the structure's symmetry forbids. Where it makes a site's atoms differ, the largest is given. An NQR line leaves out the hyperfine field of that order, which would split it.", "The remaining notes are on the crystal's structure and ground state.", "r²SCAN puts the magnetic metals Cr, Fe and Co too low in energy beside many of their compounds, so one that has been made can seem unstable, most of all where that element is among its competing phases.", "r²SCAN can give a metal moments that are too large, or that the real one lacks, and can choose the wrong order."], "caution": "Some of these results are doubtful; see the notes after them.", "values": {"sites": {"Y1": {"Vzz_1e21_V_per_m2": 6.29, "asymmetry": 0.0}, "Y2": {"Vzz_1e21_V_per_m2": 12.2, "asymmetry": 0.0}, "Y3": {"Vzz_1e21_V_per_m2": 9.49, "asymmetry": 0.0}, "Fe1": {"Vzz_1e21_V_per_m2": -8.78, "asymmetry": 0.0}, "Fe2": {"Vzz_1e21_V_per_m2": -5.49, "asymmetry": 0.92}, "Fe3": {"Vzz_1e21_V_per_m2": -6.24, "asymmetry": 0.24}, "B1": {"Vzz_1e21_V_per_m2": -0.22, "asymmetry": 0.0, "Vzz_axis": "along c", "isotope": "11B", "quadrupole_coupling_size_MHz": 0.218, "highest_NQR_line_MHz": 0.109}, "B2": {"Vzz_1e21_V_per_m2": -0.25, "asymmetry": 0.0, "Vzz_axis": "along c", "isotope": "11B", "quadrupole_coupling_size_MHz": 0.245, "highest_NQR_line_MHz": 0.123}}}, "structure": {"cell": {"a": 5.165, "c": 13.037}, "sites": [["Y", "1a", 0, 0, 0], ["Y", "1b", 0, 0, 0.5], ["Y", "2e", 0, 0, 0.2601], ["Fe", "2c", "1/3", "2/3", 0], ["Fe", "6i", 0.5, 0, 0.1546], ["Fe", "6i", 0.5, 0, 0.385], ["B", "2d", "1/3", "2/3", 0.5], ["B", "4h", "1/3", "2/3", 0.269]], "relaxed_in": "r²SCAN", "starting_structure": "a guess, made by putting other elements into another crystal's structure, and relaxing or resizing it with learned potentials"}, "ground_state": {"method": "r²SCAN", "program": "dft", "energy_above_hull_meV_per_atom": 50, "magnetic_order": "antiferromagnetic"}, "notes_on_the_results": {"notes": ["By Löwdin's projections, B1's p orbital along the axis of Vzz holds 0.96 electrons, and the two across it 0.98 each on average; B2's p orbital along the axis of Vzz holds 0.99 electrons, and the two across it 0.98 each on average. These counts move charge from anions to cations, so they compare only between sites with like neighbours, and to about 0.03 electron. In our tests an imbalance of under 0.2 electron followed the gradient poorly.", "At Y1, Y2, Y3, Fe1, Fe2 and Fe3, a coarser mesh of k-points may change the gradient by up to a quarter, or by 0.04 × 10²¹ V/m² where it is small.", "Where the asymmetry is near 1, Vzz's sign and axis say little.", "The remaining notes are on the crystal's structure and ground state.", "Against the structure on which the magnetic orders were first compared, the lowest one's relaxation strains the crystal by up to 2.5% and shifts atoms by up to 0.05 Å."]}, "run_times": {"this_property": ["r²SCAN single point with electric field gradients, 2 runs (48 atoms, spin-polarised): 3.0 min (128 k-points) and 5.0 min (200 k-points) on 16 vCPUs (Intel Xeon).", "r²SCAN single point (48 atoms, 200 k-points, spin-polarised): 6.4 min on 16 vCPUs (Intel Xeon).", "Together these used 3.8 vCPU-hours."]}}